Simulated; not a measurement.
{"formula": "SrLaAsS", "space_group": "R3m", "property": "large polarons", "method": {"name": "r²SCAN+rVV10, by Fröhlich's model and Feynman's solution of it, from the band masses, the Born charges and the vibrations at Γ, with the response to a field in r²SCAN", "program": "dft", "known_error": "In our tests on six simple semiconductors and halides, the electrons' coupling lay within 20% of the value that follows from measurements in five (listed by Devreese, arXiv:cond-mat/0004497) and was half of it in CuCl (whose measured phonon we took from memory), and holes, edges of d or f bands and compounds of Pb, Bi or Po weren't tested."}, "notes": ["Spin–orbit coupling is left out. Where an edge is made of the levels of As, other than s levels, it can change that carrier's mass severalfold, and the other values change with the mass.", "Masses are in electron masses, at the polar phonons' energy from each band edge, and α is the Fröhlich coupling. The model leaves out short-range forces, which can trap a carrier whatever its α.", "Here k is in the reciprocal vectors of the cell that is given."], "caution": "Some of these results are doubtful; see the notes after them.", "structure": {"cell": {"a": 4.339, "c": 21.114}, "sites": [["Sr", "3a", 0, 0, 0], ["La", "3a", 0, 0, 0.4989], ["As", "3a", 0, 0, 0.7552], ["S", "3a", 0, 0, 0.2475]], "relaxed_in": "r²SCAN+rVV10", "starting_structure": "a calculated one from the Alexandria database"}, "values": {"electron_frohlich_coupling": 1.08, "electron_polaron_binding_meV": 32, "electron_polaron_mass_m_e": 0.45, "hole_frohlich_coupling": 1.47, "hole_polaron_binding_meV": 44, "hole_polaron_mass_m_e": 1.0, "mean_longitudinal_polar_phonon_meV": 30}, "ground_state": {"method": "r²SCAN+rVV10", "program": "dft", "energy_above_hull_meV_per_atom": 75, "magnetic_order": "none"}, "notes_on_the_results": {"notes": ["ε∞ is 7.63 and ε₀ is 19.3, and 1/ε∞ − 1/ε₀, as a mean over directions, is 0.0790. The longitudinal polar modes that screen most lie between 26 and 31 meV.", "Electrons, at the zone-boundary point k = (0, 0.5, 1): the conductivity mass is 0.36, and α uses ⟨√m⟩² = 0.40. Summed over the polar modes, α is 1.08, and with a mean phonon of 30 meV the length √(ħ/2mω) is 17.9 Å. The polaron is bound by 32.3 meV, and its mass is 0.45. With the band's anisotropy, the coupling is taken to add to the polaron's mass as α = 1.24 would in a round band. By direction and band, the masses run from about 0.26 to 1.4 or more, so one mass stands for them only roughly.", "Holes, at Γ: the conductivity mass is 0.79, and α uses ⟨√m⟩² = 0.75, over 2 bands. Summed over the polar modes, α is 1.47, and with a mean phonon of 30 meV the length √(ħ/2mω) is 13.1 Å. The polaron is bound by 44.4 meV, and its mass is 1.0. By direction and band, the masses run from about 0.35 to 1.5 or more, so one mass stands for them only roughly.", "With so narrow a calculated gap, ε∞ and a light band's mass can be far off, and the polarons' values with them.", "The remaining notes are on the crystal's structure and ground state.", "At its size, the gap in r²SCAN+rVV10 is typically 20 to 40% too narrow, by our tests, and can be under half the real one."]}, "run_times": {"this_property": ["r²SCAN+rVV10 finite-difference Γ-point phonons with their ground state (4 atoms, 196 k-points): 13 s on 16 vCPUs (AMD EPYC).", "r²SCAN DFPT permittivity and Born charges with their ground state (4 atoms, 196 k-points, further k-points of its own for the field's response): 26 s on 4 vCPUs (AMD EPYC).", "r²SCAN+rVV10 single point with band energies, 2 runs (4 atoms, 196 k-points): 9 s (bands at 56 k-points) and 11 s (bands at 98 k-points) on 4 vCPUs (AMD EPYC).", "Together these used 6.5 vCPU-minutes."]}}